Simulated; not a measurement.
{"formula": "C14H10FNOS", "space_group": "P-1", "property": "electric field gradients and quadrupole couplings", "method": {"name": "r²SCAN+rVV10", "program": "dft", "known_error": "In our tests on 74 crystals, 83 quadrupole couplings of various elements lay typically 10% from the measured ones, and within 25% four times in five, though small ones can be far off."}, "notes": ["The gradients are for atoms at rest. Vzz is the tensor's principal value of largest size. A coupling is the size of eQVzz/h, for the isotope's tabulated quadrupole moment Q (Stone, IAEA, INDC(NDS)-0833, 2021). A site's number counts its element's sites in the structure's order.", "Our tests had no ²H, and no ¹⁴N in a molecule. Where water or a CH₃, NH₃ or NH₄ group turns, a measured coupling is an average, and can be far smaller.", "The remaining notes are on the crystal's structure and ground state.", "In a crystal of molecules, the gap in r²SCAN+rVV10 was typically 35 to 45% narrower than by G₀W₀ in our tests."], "caution": "Some of these results are doubtful; see the notes after them.", "values": {"sites": {"C1": {"Vzz_1e21_V_per_m2": 1.96, "asymmetry": 0.25}, "C2": {"Vzz_1e21_V_per_m2": 2.26, "asymmetry": 0.33}, "C3": {"Vzz_1e21_V_per_m2": -3.6, "asymmetry": 0.04}, "C4": {"Vzz_1e21_V_per_m2": 1.68, "asymmetry": 0.26}, "C5": {"Vzz_1e21_V_per_m2": 4.37, "asymmetry": 0.96}, "C6": {"Vzz_1e21_V_per_m2": -2.25, "asymmetry": 0.02}, "C7": {"Vzz_1e21_V_per_m2": 3.06, "asymmetry": 0.05}, "C8": {"Vzz_1e21_V_per_m2": 2.58, "asymmetry": 0.15}, "C9": {"Vzz_1e21_V_per_m2": 2.02, "asymmetry": 0.35}, "C10": {"Vzz_1e21_V_per_m2": -1.99, "asymmetry": 0.43}, "C11": {"Vzz_1e21_V_per_m2": 4.45, "asymmetry": 0.08}, "C12": {"Vzz_1e21_V_per_m2": 1.62, "asymmetry": 0.89}, "C13": {"Vzz_1e21_V_per_m2": 2.73, "asymmetry": 0.23}, "C14": {"Vzz_1e21_V_per_m2": -2.58, "asymmetry": 0.16}, "H1": {"Vzz_1e21_V_per_m2": 2.83, "asymmetry": 0.08, "isotope": "2H", "quadrupole_coupling_size_MHz": 0.196, "highest_NQR_line_MHz": 0.15}, "H2": {"Vzz_1e21_V_per_m2": 2.92, "asymmetry": 0.09, "isotope": "2H", "quadrupole_coupling_size_MHz": 0.202, "highest_NQR_line_MHz": 0.156}, "H3": {"Vzz_1e21_V_per_m2": 2.88, "asymmetry": 0.05, "isotope": "2H", "quadrupole_coupling_size_MHz": 0.199, "highest_NQR_line_MHz": 0.152}, "H4": {"Vzz_1e21_V_per_m2": 2.78, "asymmetry": 0.08, "isotope": "2H", "quadrupole_coupling_size_MHz": 0.192, "highest_NQR_line_MHz": 0.148}, "H5": {"Vzz_1e21_V_per_m2": 2.9, "asymmetry": 0.08, "isotope": "2H", "quadrupole_coupling_size_MHz": 0.2, "highest_NQR_line_MHz": 0.154}, "H6": {"Vzz_1e21_V_per_m2": 2.69, "asymmetry": 0.08, "isotope": "2H", "quadrupole_coupling_size_MHz": 0.186, "highest_NQR_line_MHz": 0.143}, "H7": {"Vzz_1e21_V_per_m2": 2.66, "asymmetry": 0.08, "isotope": "2H", "quadrupole_coupling_size_MHz": 0.184, "highest_NQR_line_MHz": 0.141}, "H8": {"Vzz_1e21_V_per_m2": 2.9, "asymmetry": 0.06, "isotope": "2H", "quadrupole_coupling_size_MHz": 0.201, "highest_NQR_line_MHz": 0.154}, "H9": {"Vzz_1e21_V_per_m2": 2.79, "asymmetry": 0.09, "isotope": "2H", "quadrupole_coupling_size_MHz": 0.193, "highest_NQR_line_MHz": 0.149}, "H10": {"Vzz_1e21_V_per_m2": 2.87, "asymmetry": 0.09, "isotope": "2H", "quadrupole_coupling_size_MHz": 0.199, "highest_NQR_line_MHz": 0.153}, "O": {"Vzz_1e21_V_per_m2": 17.2, "asymmetry": 0.66, "isotope": "17O", "quadrupole_coupling_size_MHz": 10.6, "highest_NQR_line_MHz": 2.98}, "N": {"Vzz_1e21_V_per_m2": -7.41, "asymmetry": 0.12, "Vzz_axis": "at 55° to its shortest bond (to C)", "isotope": "14N", "quadrupole_coupling_size_MHz": 3.66, "highest_NQR_line_MHz": 2.85}, "S": {"Vzz_1e21_V_per_m2": 16.4, "asymmetry": 0.75, "isotope": "33S", "quadrupole_coupling_size_MHz": 27.6, "highest_NQR_line_MHz": 15.0}, "F": {"Vzz_1e21_V_per_m2": 27.3, "asymmetry": 0.16}}}, "structure": {"cell": {"a": 7.09, "b": 7.056, "c": 12.105, "alpha": 100.07, "beta": 98.43, "gamma": 109.44}, "sites": [["C", "2i", 0.0115, 0.0502, 0.3241], ["C", "2i", 0.0728, 0.4145, 0.1149], ["C", "2i", 0.0557, 0.9875, 0.2182], ["C", "2i", 0.0661, 0.4789, 0.7218], ["C", "2i", 0.0871, 0.5636, 0.8366], ["C", "2i", 0.1308, 0.5889, 0.3462], ["C", "2i", 0.1694, 0.1449, 0.421], ["C", "2i", 0.2681, 0.4856, 0.1841], ["C", "2i", 0.2585, 0.0195, 0.2107], ["C", "2i", 0.3006, 0.5766, 0.3009], ["C", "2i", 0.2947, 0.1376, 0.8772], ["C", "2i", 0.3727, 0.1786, 0.4151], ["C", "2i", 0.4138, 0.1135, 0.308], ["C", "2i", 0.4646, 0.725, 0.482], ["H", "2i", 0.0427, 0.3399, 0.0248], ["H", "2i", 0.1446, 0.9768, 0.6678], ["H", "2i", 0.1357, 0.1914, 0.5037], ["H", "2i", 0.1961, 0.465, 0.6884], ["H", "2i", 0.2897, 0.9695, 0.1277], ["H", "2i", 0.3149, -0.011, 0.8582], ["H", "2i", 0.3437, 0.2229, 0.8129], ["H", "2i", 0.3947, 0.4678, 0.1487], ["H", "2i", 0.3852, 0.2269, 0.9624], ["H", "2i", 0.4295, 0.8619, 0.6994], ["O", "2i", 0.0871, 0.1063, 0.881], ["N", "2i", 0.4859, 0.6564, 0.379], ["S", "2i", 0.2116, 0.6954, 0.4917], ["F", "2i", 0.2765, 0.6306, 0.9069]], "relaxed_in": "r²SCAN+rVV10", "starting_structure": "a measured one from the Crystallography Open Database"}, "ground_state": {"method": "r²SCAN+rVV10", "program": "dft", "energy_above_hull_meV_per_atom": 245, "magnetic_order": "none"}, "notes_on_the_results": {"notes": ["By Löwdin's projections, N's p orbital along the axis of Vzz holds 1.57 electrons, and the two across it 1.17 each on average. These counts move charge from anions to cations, so they compare only between sites with like neighbours, and to about 0.03 electron. In our tests such counts followed large changes of a gradient, but not always those of about 10%.", "Where the asymmetry is near 1, Vzz's sign and axis say little.", "The remaining notes are on the crystal's structure and ground state.", "Its volume ends 5% smaller than in the measured structure from which it began. The calculation leaves out thermal and zero-point expansion."]}, "run_times": {"this_property": ["r²SCAN+rVV10 single point with electric field gradients (56 atoms, 90 k-points): 24 s on 16 vCPUs (AMD EPYC).", "r²SCAN+rVV10 single point (56 atoms, 90 k-points): 30 s on 16 vCPUs (AMD EPYC).", "Together these used 14 vCPU-minutes."]}}